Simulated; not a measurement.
{"formula": "SrLaIr4", "space_group": "F-43m", "property": "electric field gradients and quadrupole couplings", "method": {"name": "r²SCAN", "program": "dft", "known_error": "These runs use the DFT code's usual PAW data, as the ground state did."}, "notes": ["The gradients are for atoms at rest. Vzz is the tensor's principal value of largest size. A coupling is the size of eQVzz/h, for the isotope's tabulated quadrupole moment Q (Stone, IAEA, INDC(NDS)-0833, 2021).", "Spin–orbit coupling is left out, which can move the gradients at and beside Ir. In our tests it moved some heavy elements' by next to nothing, and Bi's in Bi₂Se₃ by over half.", "The gradients are those of the magnetic state, whose order, uneven filling of the orbitals or slight distortion can give a site a gradient or an asymmetry that the structure's symmetry forbids. Where it makes a site's atoms differ, the largest is given. An NQR line leaves out the hyperfine field of that order, which would split it."], "caution": "The crystal's structure or ground state is in some doubt; see the notes after the results.", "structure": {"cell": {"a": 7.701}, "sites": [["Sr", "4a", 0, 0, 0], ["La", "4c", 0.25, 0.25, 0.25], ["Ir", "16e", 0.6251, 0.6251, 0.6251]], "relaxed_in": "r²SCAN", "starting_structure": "a calculated one from the Alexandria database"}, "values": {"sites": {"Sr": {"Vzz_1e21_V_per_m2": 0.0}, "La": {"Vzz_1e21_V_per_m2": 0.0}, "Ir": {"Vzz_1e21_V_per_m2": -22.7, "asymmetry": 0.0, "Vzz_axis": "along ⟨111⟩", "isotope": "191Ir", "quadrupole_coupling_size_MHz": 447, "highest_NQR_line_MHz": 224}}}, "ground_state": {"method": "r²SCAN", "program": "dft", "energy_above_hull_meV_per_atom": 17, "magnetic_order": "ferromagnetic", "kind_of_order_is_decided_in_this_method": false}, "notes_on_the_results": {"notes": ["Among the atoms of Ir, Vzz lies along 4 different directions.", "By Löwdin's projections in the DFT code, Ir's d orbitals hold 7.98 electrons, and dxy + dx²−y² − (dxz + dyz)/2 − dz² is +0.31, with z along the axis of Vzz. These counts move charge from anions to cations, so they compare only between sites with like neighbours, and to about 0.03 electron. A positive imbalance makes Vzz more positive, but uneven p orbitals, which aren't counted, often outweigh it.", "The gradient at Ir is less sure than the known error says.", "The remaining notes are on the crystal's structure and ground state.", "The magnetic order is undecided, since the lowest states are too close to rank with confidence. DFT often gives a metal weak moments that the real one lacks, so this one's may not be real.", "The moments vanish in a run with spin–orbit coupling, so the magnetic order that is given may exist only without it."]}, "run_times": {"this_property": ["r²SCAN single point with electric field gradients (6 atoms, 15×15×15 k-mesh, spin-polarised): 2.2 min on 4 vCPUs (Intel Xeon).", "r²SCAN single point with electric field gradients on a coarser k-mesh as a check (6 atoms, 12×12×12 k-mesh, spin-polarised): 75 s on 4 vCPUs (Intel Xeon).", "r²SCAN single point (6 atoms, 9×9×9 k-mesh, spin-polarised): 48 s on 4 vCPUs (AMD EPYC).", "Together these used 17 vCPU-minutes."]}}